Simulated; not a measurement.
{"formula": "NaZrBr4", "space_group": "P2/m", "property": "magnetic ground state among collinear orders", "method": {"name": "r²SCAN+rVV10", "program": "dft", "known_error": "On insulators without a U in our tests, it told rightly whether a magnet has a net moment or is an antiferromagnet in 124 of 135, missed measured ordered moments by 0.4 μB on average, and gave an order to 9 of 22 that really have none. Its competing phases and elements may have used any of our builds. Put on one zero, their energies agreed within 0.13 meV per atom in nine of ten, but about one magnetic run in fifty ended in another state."}, "notes": ["The moments are spins alone, and a site's is that within a sphere whose radius is about 0.4 of its atom's shortest bond.", "Without a U, the gap in r²SCAN+rVV10 of a compound with moments on an open d shell can be several times too narrow."], "caution": "Some of these results are doubtful; see the notes after them.", "structure": {"cell": {"a": 6.388, "b": 3.783, "c": 7.202, "beta": 92.98}, "sites": [["Na", "1a", 0, 0, 0], ["Zr", "1f", 0, 0.5, 0.5], ["Br", "2m", 0.2533, 0, 0.3474], ["Br", "2n", 0.2493, 0.5, 0.8052]], "relaxed_in": "r²SCAN+rVV10", "starting_structure": "a calculated one from the Alexandria database"}, "values": {"magnetic_order": "antiferromagnetic", "kind_of_order_is_decided_in_this_method": true, "net_moment_μB_per_formula_unit": 0.0, "site_moments_μB": {"Zr": [0.45, -0.45]}, "list_of_orders": [{"order": "the ground state's order (spins opposed in all of the Zr–Zr pairs at 3.68 Å, none at 6.42 Å and all at 7.24 Å)", "energy_meV_per_magnetic_atom": -44}, {"order": "spins opposed in all of the Zr–Zr pairs at 3.68 Å, none at 6.42 Å and none at 7.24 Å", "energy_meV_per_magnetic_atom": -44}, {"order": "spins opposed in all of the Zr–Zr pairs at 3.68 Å, half at 6.42 Å and half at 7.24 Å", "energy_meV_per_magnetic_atom": -44}, {"order": "spins opposed in all of the Zr–Zr pairs at 3.68 Å, all at 6.42 Å and none at 7.24 Å", "energy_meV_per_magnetic_atom": -44}, {"order": "parallel spins (0.2 μB on Zr)", "energy_meV_per_magnetic_atom": 0}]}, "ground_state": {"method": "r²SCAN+rVV10", "program": "dft", "energy_above_hull_meV_per_atom": 59}, "notes_on_the_results": {"notes": ["By their coarse meshes of k-points, the list's energies can be several meV off.", "Spins are opposed in all of the Zr–Zr pairs at 3.78 Å. The spins form alternating (011) layers, 3.3 Å apart.", "This is the lowest state found from 15 collinear starts. The list's distances and energies, per Zr, are from rougher runs with fewer k-points, on the structure relaxed from parallel spins. With the two compared states relaxed and with the full k-points, this state lies 57 meV per Zr below parallel spins. The list leaves out further states, from −44 up. In the list, the state at 0 is a metal."]}}